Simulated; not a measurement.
{"film": "amorphous Ga–Zn oxide (Ga:Zn = 2:1)", "defect": "two H in an oxygen vacancy", "method": "Plane-wave PAW DFT in VASP 6.6.1, with the potentials In_d, Ga_d_GW, Zn, O and H, at 450 eV, in a periodic amorphous cell of about 72 metal atoms, made self-consistent at the one k-point (¼, ¼, ¼). Each run begins with a rough one in PBEsol, which in a charged cell gives a BRMIX warning, as it starts from neutral atoms. Every run is a single point at a structure that r²SCAN relaxed in our DFT code, in a cell that a learned potential had quenched. A defect's structure is a minimum from a search about one site. It needn't be the lowest there, nor its charge the stable one. The cell has one defect for about 100 O, and a uniform background cancels any charge. Its O are matched to the perfect film's by the least movement, which also names any vacant site, and a distance from the defect is from the nearest of that site and its H. r²SCAN and LAK are meta-GGAs, and HSE06 is a screened hybrid. A quadrupole coupling, as NMR sees it, is C_Q = eQV_zz/h, where V_zz is the largest principal value in size of the electric field gradient at the nucleus, with the atoms at rest and no spin. η is that tensor's asymmetry, from 0 to 1, and near 1 the sign of C_Q means little. Q is 2.85783 for ²H, −25.58 for ¹⁷O, 772 for ¹¹⁵In, 107 for ⁷¹Ga and 122 for ⁶⁷Zn, in mb (Pyykkö, Mol. Phys. 116, 1328, 2018), the last good to 8%. The cores are frozen, so their polarisation is left out. The atoms described are any H, any hydroxyl's O, the nearest metal to any H on metal and, where electrons are trapped, the nearby metal or pair of metals whose spheres gain most s electrons in r²SCAN. Beside an H, those must also match the metals that hold the electrons in our DFT code. If that leaves no O or no metal, the most changed one is added, which is that within 4 Å whose 1s level the defect moves most, up or down. In, Ga and Zn count as bonded to O within 2.65, 2.35 and 2.5 Å, and to H within 2.45, 2.2 and 2.25, and H to O within 1.3.", "film's_making": "The film is modelled by 8 cubic, periodic and stoichiometric cells of 168 atoms, with no surface and no hydrogen of their own. A learned potential cooled each from a melt, at 10 K/ps from 1,900 to 700 K, at no pressure. r²SCAN relaxed the cells to zero pressure, though a cube keeps a shear stress of about 1 GPa, and aged them: it put a vacancy (neutral, and +2) or a proton at each O, or a hydride beside each metal atom, relaxed, undid that and relaxed again, and kept any form that was over 0.04 eV lower with no O–O or metal–metal bond. A wider search can still find lower ones. A sputtered or ALD film isn't made so, and its structure may differ.", "known_errors": "Against PySCF's r²SCAN with all electrons in 11 small molecules, the gradients at In, Ga and Zn were on average 10 to 12% too small with the usual potentials, and 2 to 4% with semicore ones, which free the next s and p shells. With either they were about 4% too small at O, and 3% too large at H. In four cells of amorphous InGaZnO₄, semicore potentials raised In's by 10%, Ga's by 9% and Zn's by 4%. No value here is corrected for that. In five defects' cells with the usual potentials, a cutoff of 600 eV or four k-points moved an element's in r²SCAN by under 1% on average. No larger cell was tried, and no second code has repeated a film.", "lab_check": "Against seven measured couplings of Zn, Ga and O in crystalline oxides and hydroxides, r²SCAN's median miss was 20%, which misses our bar of 15%, LAK's 20% and HSE06's 18%. r²SCAN's were 20 to 26% too small at three Ga, 43% at the one Zn, and up to 17% too large at three O. With semicore potentials, which we tried afterwards, its median miss was 18%. We found none at In or H, or in a film.", "series": "Quadrupole couplings: pairs of H in oxygen vacancies in amorphous Ga–Zn oxide (Ga:Zn = 2:1)", "cell": {"name": "cell 5, site 164", "atoms_with_no_defect": "Ga48 Zn24 O96", "side_Å": 12.79, "film's_density_g/cm³": 5.08}, "charge": "+2", "hydrogen_is": "one H on metal and a hydroxyl", "metals_about_the_vacant_site_in_the_perfect_film": "Ga2Zn", "atoms_within_4_Å_of_the_defect_or_described_below,_by_their_numbers_in_this_cell,_xyz_in_Å": "the vacant site: 0.20 -0.07 -0.10; H 167: 0.00 0.00 0.00; H 168: 2.30 1.64 -1.38; O 110: 3.10 1.34 -1.86; Ga 15: -0.50 1.28 -0.80; Zn 70: -1.14 -1.41 0.62; O 85: 0.72 2.61 -0.39; Ga 18: 2.89 1.86 -3.64; O 127: 0.64 -2.35 0.65; O 123: 1.49 3.01 -3.28; Ga 21: 2.12 -1.29 0.97; O 150: 2.48 0.52 0.99; Zn 60: 3.99 -0.46 -1.38; Ga 20: 4.77 2.66 -0.95; O 93: -2.41 -0.73 -1.04; O 125: -2.09 1.91 -0.07; Zn 52: 1.30 2.06 1.45; O 72: 0.06 -1.71 -2.44; O 136: -2.26 -0.12 1.81; O 130: -0.80 1.05 -2.59; O 114: 3.96 2.69 0.87; O 158: 3.93 4.13 -2.02; O 117: 0.33 1.01 2.90; Ga 46: -1.45 -0.70 -2.65; O 112: 5.15 0.87 -0.39; Ga 13: 2.28 4.61 -2.80; Ga 44: -3.26 0.43 0.23; Zn 57: 0.38 -3.27 -1.24; Ga 11: 4.30 0.84 1.40; Ga 43: 0.01 4.30 -0.82; Ga 42: -1.54 1.07 3.04; O 116: 3.33 -1.91 -0.29; Zn 67: -0.45 2.67 -3.51; O 121: 2.40 0.63 -4.87; O 163: 1.48 5.36 -1.26; O 159: 4.86 -0.57 -3.15; O 157: -2.58 -2.71 0.90; O 95: 4.17 2.79 -4.55; O 79: 5.99 2.10 -2.48; O 144: 2.57 -1.33 2.83", "about_this_form": ["The film doesn't go back once this defect is undone, so its changes include a lasting rearrangement."], "nuclei": [{"nucleus": "²H of atom 167", "is": "an H on metal", "neighbours_(and_how_many_O_each_metal_has)": "Ga at 1.59 Å (3 O), Zn at 1.92 Å (4 O); nearest O at 2.52 and 2.72 Å", "C_Q_MHz": {"r²SCAN": 0.073, "LAK": 0.076, "HSE06": 0.074}, "η": {"r²SCAN": 0.27, "LAK": 0.28, "HSE06": 0.28}}, {"nucleus": "²H of atom 168", "is": "a hydroxyl's H", "neighbours_(and_how_many_O_each_metal_has)": "nearest O at 0.979 and 2.10 Å; its O has Ga at 1.87 Å (4 O), Zn at 2.06 Å (4 O), Ga at 2.32 Å (6 O)", "C_Q_MHz": {"r²SCAN": 0.254, "LAK": 0.254, "HSE06": 0.256}, "η": {"r²SCAN": 0.02, "LAK": 0.02, "HSE06": 0.02}}, {"nucleus": "¹⁷O of atom 110", "is": "a hydroxyl's O", "neighbours_(and_how_many_O_each_metal_has)": "Ga at 1.87 Å (4 O), Zn at 2.06 Å (4 O), Ga at 2.32 Å (6 O); H at 0.979 Å", "from_the_defect_Å": 0.98, "in_the_perfect_film": "Ga at 1.81 Å (4 O), Ga at 1.93 Å (5 O), Zn at 1.93 Å (4 O)", "moved_from_there_Å": 0.26, "in_the_perfect_film_in_r²SCAN": {"C_Q_MHz": 4.89, "η": 0.59}, "C_Q_MHz": {"r²SCAN": -5.71, "LAK": -5.91, "HSE06": -5.75}, "η": {"r²SCAN": 0.39, "LAK": 0.32, "HSE06": 0.42}}, {"nucleus": "⁷¹Ga of atom 15", "is": "the nearest metal to an H on metal", "neighbours": "O at 1.83, 1.85 and 1.86 Å; H at 1.59 Å; nearest metal Ga at 2.87 Å", "from_the_defect_Å": 1.59, "in_the_perfect_film": "O at 1.81, 1.82, 1.83 and 1.87 Å; nearest metal Zn at 2.93 Å", "moved_from_there_Å": 0.19, "in_the_perfect_film_in_r²SCAN": {"C_Q_MHz": -13.6, "η": 0.88}, "C_Q_MHz": {"r²SCAN": 9.9, "LAK": 9.8, "HSE06": 10.1}, "η": {"r²SCAN": 0.9, "LAK": 0.91, "HSE06": 0.89}}], "other_atoms_within_4_Å": {"columns": "the atom (and its neighbours), its distance from the defect in Å, C_Q in MHz in the perfect film in r²SCAN, the same here in r²SCAN, LAK and HSE06, and η here in r²SCAN", "rows": ["Zn 70 (4 O and 1 H, was 5 O) 1.92 -33.4 22.3 23.0 22.8 0.55", "O 85 (Ga2Zn) 2.10 5.29 3.82 3.58 3.94 0.53", "Ga 18 (4 O) 2.35 -16.2 15.1 15.0 15.4 0.83", "O 127 (GaZn3) 2.44 -2.21 3.43 3.22 3.53 0.69", "O 123 (Ga2Zn) 2.48 5.37 5.54 5.26 5.67 0.15", "Ga 21 (4 O) 2.51 33.0 24.0 24.0 24.6 0.74", "O 150 (Ga2Zn, was Ga3Zn) 2.59 3.46 5.29 5.03 5.45 0.29", "Zn 60 (4 O) 2.70 23.8 21.4 21.9 21.9 0.73", "Ga 20 (6 O, was 5 O) 2.70 -9.7 -12.3 -12.5 -12.7 0.88", "O 93 (Ga2Zn2) 2.72 -4.45 -4.14 -3.93 -4.29 0.32", "O 125 (Ga3) 2.83 5.51 5.18 4.83 5.36 0.23", "Zn 52 (4 O, was 5 O) 2.83 -11.3 24.4 24.9 24.4 0.32", "O 72 (Ga2Zn) 2.87 4.92 4.63 4.28 4.80 0.45", "O 136 (Ga3Zn) 2.90 -3.44 -3.62 -3.42 -3.76 0.75", "O 130 (Ga2Zn) 2.90 6.02 5.91 5.46 6.13 0.10", "O 114 (Ga3, was Ga2Zn) 2.98 4.32 5.10 4.86 5.27 0.29", "O 158 (Ga3) 3.04 5.36 5.75 5.47 5.91 0.38", "O 117 (Ga2Zn) 3.09 5.45 5.43 5.03 5.64 0.59", "Ga 46 (4 O) 3.10 -10.6 11.1 11.1 11.4 0.80", "O 112 (Ga3Zn) 3.11 1.92 -1.75 -1.67 -1.80 0.14", "Ga 13 (4 O) 3.29 -16.5 -16.1 -16.1 -16.4 0.64", "Ga 44 (5 O) 3.29 15.9 15.9 15.8 16.4 0.29", "Zn 57 (4 O) 3.40 -20.8 -21.3 -21.6 -22.2 0.46", "Ga 11 (5 O) 3.51 18.8 -13.5 -13.4 -14.1 0.70", "Ga 43 (4 O) 3.55 9.8 9.9 9.8 10.2 0.59", "Ga 42 (4 O) 3.57 -12.9 9.6 9.4 9.7 0.46", "O 116 (Ga2Zn) 3.63 5.97 5.99 5.67 6.16 0.37", "Zn 67 (4 O) 3.64 -22.8 -20.9 -21.1 -21.6 0.21", "O 121 (Ga2Zn) 3.64 5.77 5.61 5.23 5.79 0.32", "O 163 (Ga3) 3.81 6.26 6.30 5.86 6.51 0.15", "O 159 (Ga2Zn) 3.82 3.38 3.41 3.24 3.47 0.31", "O 157 (Ga2Zn2) 3.85 3.09 2.80 2.66 2.89 0.71", "O 95 (Ga2Zn) 3.86 5.28 5.31 4.92 5.50 0.78", "O 79 (Ga3) 3.88 4.32 4.33 4.10 4.49 0.51", "O 144 (Ga3, was Ga4) 3.97 3.16 5.51 5.22 5.71 0.34"]}, "run_times": ["r²SCAN ground state, with core levels and field gradients, in VASP, 2 runs (168 to 169 atoms): 547 to 681 s each on 16 vCPUs (AMD EPYC).", "LAK ground state, with core levels and field gradients, in VASP (169 atoms): 863 s on 16 vCPUs (AMD EPYC).", "HSE06 ground state, with core levels and field gradients, in VASP (169 atoms): 2,258 s on 16 vCPUs (AMD EPYC)."]}